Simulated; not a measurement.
{"series": "Wet etching by oxalic acid, with 3 further water molecules: Sn(OH)₃ bound to a metal through O", "what_changes": "the group that leaves", "about": "These values are gathered from the members' own records, and the series may have further members that aren't given here. A pair of members is compared in the methods that have both. The methods disagree on it if two put it in opposite orders, each by more than any stated margin, and it's otherwise too close to tell if one is within that margin. Signs are counted likewise. A percentage is null where the mean size is within the margin. Agreement between methods doesn't show that they're right.", "quantities": [{"quantity": "the free energy of the whole reaction with the neutral reagent, between separate molecules with no explicit water at 25 °C, in kJ/mol", "methods_and_checks": ["Each cluster is a free molecule, whose name gives the bond that breaks after a dash, or as atoms 1 and 2 of its SMILES, and one step's rate isn't a film's etch rate. The functionals' values are def2-TZVPD single points by PySCF 2.15.1, in SMD water unless another continuum is named, on B3LYP-D4's structures, which a learned potential proposed, and with B3LYP-D4's vibrations. Any CCSD(T) is Psi4 1.11's DLPNO, with MP2's correction to the basis limit and ωB97M-V's solvation. The separate reactants are the cluster alone, and the etchant with its waters, each at 1 mol/L but for water, which is pure.", "Against eight measured equilibria, ωB97M-V's net reactions are 28 kJ/mol (109%) too favourable for the four in which HF replaces a borate's OH, and 6 (47%) off on average for the rest."], "members": [{"member": "Sn(OH)₃–OIn(OH)₂(H₂O)", "ωB97M-V": -3.9, "PBE0-D3(BJ)": -1.7, "r²SCAN-D4": -2.7, "LC-ωPBE-D3(BJ)": -2.4, "CCSD(T)": 1.2, "ωB97M-V in C-PCM": 0.5}, {"member": "Sn(OH)₃–OGa(OH)₂(H₂O)", "ωB97M-V": -4.6, "PBE0-D3(BJ)": -2.1, "r²SCAN-D4": -3.2, "LC-ωPBE-D3(BJ)": -2.7, "CCSD(T)": -1.9, "ωB97M-V in C-PCM": 0.0}, {"member": "Sn(OH)₃–OZn(OH)(H₂O)₂", "ωB97M-V": -4.0, "PBE0-D3(BJ)": -0.8, "r²SCAN-D4": -0.9, "LC-ωPBE-D3(BJ)": -3.7, "CCSD(T)": -1.9, "ωB97M-V in C-PCM": 6.6}, {"member": "Sn(OH)₃–OSn(OH)₃", "ωB97M-V": -14.2, "PBE0-D3(BJ)": -14.0, "r²SCAN-D4": -15.6, "LC-ωPBE-D3(BJ)": -13.2, "CCSD(T)": -9.0, "ωB97M-V in C-PCM": -12.0}], "agreement": {"margin": 4.0, "all methods": {"on_each_member's_sign": {"agree": 1, "disagree": 0, "too_close_to_tell": 3}, "on_each_pair's_order": {"agree": 3, "disagree": 0, "too_close_to_tell": 3}}, "PBE0-D3(BJ) against ωB97M-V": {"on_each_member's_sign": {"agree": 1, "disagree": 0, "too_close_to_tell": 3}, "on_each_pair's_order": {"agree": 3, "disagree": 0, "too_close_to_tell": 3}, "mean_difference": 2.02, "mean_absolute_difference_as_percent_of_the_mean_size": 30.3, "mean_absolute_difference_in_changes_between_members_as_percent_of_their_mean_size": 29.5}, "r²SCAN-D4 against ωB97M-V": {"on_each_member's_sign": {"agree": 1, "disagree": 0, "too_close_to_tell": 3}, "on_each_pair's_order": {"agree": 3, "disagree": 0, "too_close_to_tell": 3}, "mean_difference": 1.07, "mean_absolute_difference_as_percent_of_the_mean_size": 26.6, "mean_absolute_difference_in_changes_between_members_as_percent_of_their_mean_size": 43.5}, "LC-ωPBE-D3(BJ) against ωB97M-V": {"on_each_member's_sign": {"agree": 1, "disagree": 0, "too_close_to_tell": 3}, "on_each_pair's_order": {"agree": 3, "disagree": 0, "too_close_to_tell": 3}, "mean_difference": 1.17, "mean_absolute_difference_as_percent_of_the_mean_size": 17.6, "mean_absolute_difference_in_changes_between_members_as_percent_of_their_mean_size": 16.8}, "CCSD(T) against ωB97M-V": {"on_each_member's_sign": {"agree": 1, "disagree": 0, "too_close_to_tell": 3}, "on_each_pair's_order": {"agree": 3, "disagree": 0, "too_close_to_tell": 3}, "mean_difference": 3.77, "mean_absolute_difference_as_percent_of_the_mean_size": 56.6, "mean_absolute_difference_in_changes_between_members_as_percent_of_their_mean_size": 37.1}, "ωB97M-V in C-PCM against ωB97M-V": {"on_each_member's_sign": {"agree": 1, "disagree": 0, "too_close_to_tell": 3}, "on_each_pair's_order": {"agree": 3, "disagree": 0, "too_close_to_tell": 3}, "mean_difference": 5.45, "mean_absolute_difference_as_percent_of_the_mean_size": 81.6, "mean_absolute_difference_in_changes_between_members_as_percent_of_their_mean_size": 80.6}}}, {"quantity": "the free-energy barrier at 25 °C, in kJ/mol, as the largest rise from the separate reactants, their complex or an intermediate", "methods_and_checks": ["Each cluster is a free molecule, whose name gives the bond that breaks after a dash, or as atoms 1 and 2 of its SMILES, and one step's rate isn't a film's etch rate. The functionals' values are def2-TZVPD single points by PySCF 2.15.1, in SMD water unless another continuum is named, on B3LYP-D4's structures, which a learned potential proposed, and with B3LYP-D4's vibrations. Any CCSD(T) is Psi4 1.11's DLPNO, with MP2's correction to the basis limit and ωB97M-V's solvation. The separate reactants are the cluster alone, and the etchant with its waters, each at 1 mol/L but for water, which is pure. Every method's barrier is along the path whose top is the lowest found by ωB97M-V, though it may start from a minimum beside that path, and every method's highest free energy is on that same path, which needn't be the lowest by the other methods. These calculations missed their check against measurements. ωB97M-V's barriers are 13 kJ/mol (17%) off on average for molecules in water, and order 49 of 53 clearly different pairs rightly, but its differences are about as far off as the measured ones are large. Against films' etch rates it's 27 kJ/mol (30%) off for Si, Ge and their compounds, and 44 (54%) too low for metals' oxides. It orders only 24 of 35 clear pairs of films rightly, and wrongly makes nitride faster than silica in dilute HF, and Ge slower than Si in H₂O₂.", "A metal starts with at most four neighbours here, fewer than it has in many solids, and so may react far more easily than its film. Its levels include its uptake of water, which is taken to be fast, so they aren't like for like with a nonmetal's. It can take up only the case's own few waters, which it shares with any second metal, so it may still have too few."], "members": [{"member": "Sn(OH)₃–OGa(OH)₂(H₂O)", "note": "Binding first. Its record lists a doubt.", "ωB97M-V": 54.2, "PBE0-D3(BJ)": 48.1, "r²SCAN-D4": 55.0, "LC-ωPBE-D3(BJ)": 55.3, "ωB97M-V in C-PCM": 60.4}, {"member": "Sn(OH)₃–OZn(OH)(H₂O)₂", "note": "Binding first.", "ωB97M-V": 82.4, "PBE0-D3(BJ)": 84.7, "r²SCAN-D4": 78.1, "LC-ωPBE-D3(BJ)": 86.0, "ωB97M-V in C-PCM": 85.7}, {"member": "Sn(OH)₃–OSn(OH)₃", "note": "Binding first. Its record lists a doubt.", "ωB97M-V": 54.9, "PBE0-D3(BJ)": 53.4, "r²SCAN-D4": 57.1, "LC-ωPBE-D3(BJ)": 60.0, "ωB97M-V in C-PCM": 51.6}], "agreement": {"margin": 4.0, "all methods": {"on_each_member's_sign": {"agree": 3, "disagree": 0}, "on_each_pair's_order": {"agree": 2, "disagree": 1}}, "PBE0-D3(BJ) against ωB97M-V": {"on_each_member's_sign": {"agree": 3, "disagree": 0}, "on_each_pair's_order": {"agree": 2, "disagree": 0, "too_close_to_tell": 1}, "mean_difference": -1.77, "mean_absolute_difference_as_percent_of_the_mean_size": 5.2, "mean_absolute_difference_in_changes_between_members_as_percent_of_their_mean_size": 29.8}, "r²SCAN-D4 against ωB97M-V": {"on_each_member's_sign": {"agree": 3, "disagree": 0}, "on_each_pair's_order": {"agree": 2, "disagree": 0, "too_close_to_tell": 1}, "mean_difference": -0.433, "mean_absolute_difference_as_percent_of_the_mean_size": 3.8, "mean_absolute_difference_in_changes_between_members_as_percent_of_their_mean_size": 23.0}, "LC-ωPBE-D3(BJ) against ωB97M-V": {"on_each_member's_sign": {"agree": 3, "disagree": 0}, "on_each_pair's_order": {"agree": 2, "disagree": 0, "too_close_to_tell": 1}, "mean_difference": 3.27, "mean_absolute_difference_as_percent_of_the_mean_size": 5.1, "mean_absolute_difference_in_changes_between_members_as_percent_of_their_mean_size": 14.2}, "ωB97M-V in C-PCM against ωB97M-V": {"on_each_member's_sign": {"agree": 3, "disagree": 0}, "on_each_pair's_order": {"agree": 2, "disagree": 0, "too_close_to_tell": 1}, "mean_difference": 2.07, "mean_absolute_difference_as_percent_of_the_mean_size": 6.7, "mean_absolute_difference_in_changes_between_members_as_percent_of_their_mean_size": 33.7}}}, {"quantity": "the path's highest free energy above the separate reactants at 25 °C, in kJ/mol", "methods_and_checks": ["Each cluster is a free molecule, whose name gives the bond that breaks after a dash, or as atoms 1 and 2 of its SMILES, and one step's rate isn't a film's etch rate. The functionals' values are def2-TZVPD single points by PySCF 2.15.1, in SMD water unless another continuum is named, on B3LYP-D4's structures, which a learned potential proposed, and with B3LYP-D4's vibrations. Any CCSD(T) is Psi4 1.11's DLPNO, with MP2's correction to the basis limit and ωB97M-V's solvation. The separate reactants are the cluster alone, and the etchant with its waters, each at 1 mol/L but for water, which is pure. Every method's barrier is along the path whose top is the lowest found by ωB97M-V, though it may start from a minimum beside that path, and every method's highest free energy is on that same path, which needn't be the lowest by the other methods. These calculations missed their check against measurements. ωB97M-V's barriers are 13 kJ/mol (17%) off on average for molecules in water, and order 49 of 53 clearly different pairs rightly, but its differences are about as far off as the measured ones are large. Against films' etch rates it's 27 kJ/mol (30%) off for Si, Ge and their compounds, and 44 (54%) too low for metals' oxides. It orders only 24 of 35 clear pairs of films rightly, and wrongly makes nitride faster than silica in dilute HF, and Ge slower than Si in H₂O₂.", "A metal starts with at most four neighbours here, fewer than it has in many solids, and so may react far more easily than its film. Its levels include its uptake of water, which is taken to be fast, so they aren't like for like with a nonmetal's. It can take up only the case's own few waters, which it shares with any second metal, so it may still have too few."], "members": [{"member": "Sn(OH)₃–OGa(OH)₂(H₂O)", "ωB97M-V": -61.6, "PBE0-D3(BJ)": -48.6, "r²SCAN-D4": -74.0, "LC-ωPBE-D3(BJ)": -53.5, "ωB97M-V in C-PCM": -64.7}, {"member": "Sn(OH)₃–OZn(OH)(H₂O)₂", "ωB97M-V": -113.2, "PBE0-D3(BJ)": -92.0, "r²SCAN-D4": -118.6, "LC-ωPBE-D3(BJ)": -101.9, "ωB97M-V in C-PCM": -124.3}, {"member": "Sn(OH)₃–OSn(OH)₃", "ωB97M-V": -74.3, "PBE0-D3(BJ)": -62.7, "r²SCAN-D4": -90.7, "LC-ωPBE-D3(BJ)": -74.1, "ωB97M-V in C-PCM": -65.9}], "agreement": {"margin": 4.0, "all methods": {"on_each_member's_sign": {"agree": 3, "disagree": 0}, "on_each_pair's_order": {"agree": 2, "disagree": 0, "too_close_to_tell": 1}}, "PBE0-D3(BJ) against ωB97M-V": {"on_each_member's_sign": {"agree": 3, "disagree": 0}, "on_each_pair's_order": {"agree": 3, "disagree": 0}, "mean_difference": 15.3, "mean_absolute_difference_as_percent_of_the_mean_size": 18.4, "mean_absolute_difference_in_changes_between_members_as_percent_of_their_mean_size": 18.6}, "r²SCAN-D4 against ωB97M-V": {"on_each_member's_sign": {"agree": 3, "disagree": 0}, "on_each_pair's_order": {"agree": 3, "disagree": 0}, "mean_difference": -11.4, "mean_absolute_difference_as_percent_of_the_mean_size": 13.7, "mean_absolute_difference_in_changes_between_members_as_percent_of_their_mean_size": 21.3}, "LC-ωPBE-D3(BJ) against ωB97M-V": {"on_each_member's_sign": {"agree": 3, "disagree": 0}, "on_each_pair's_order": {"agree": 3, "disagree": 0}, "mean_difference": 6.53, "mean_absolute_difference_as_percent_of_the_mean_size": 7.9, "mean_absolute_difference_in_changes_between_members_as_percent_of_their_mean_size": 21.5}, "ωB97M-V in C-PCM against ωB97M-V": {"on_each_member's_sign": {"agree": 3, "disagree": 0}, "on_each_pair's_order": {"agree": 2, "disagree": 0, "too_close_to_tell": 1}, "mean_difference": -1.93, "mean_absolute_difference_as_percent_of_the_mean_size": 9.1, "mean_absolute_difference_in_changes_between_members_as_percent_of_their_mean_size": 37.8}}}]}